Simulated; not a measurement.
{"formula": "Cs3Sn2GeBr9", "space_group": "P-3m1", "property": "Bader charges", "method": {"name": "r²SCAN+rVV10, with Bader's analysis of the density", "program": "our DFT code", "known_error": "In our tests on over 100 crystals, our DFT code's and VASP's mean charges of an element differed by 0.01 e in the median, and by about 0.3 e at most, in perchlorates, where our DFT code's match a calculation with all the electrons."}, "notes": ["A Bader charge is not an oxidation state: in a salt it's usually smaller, and in an alloy it also counts how the atoms share the space.", "Our own script averages the atoms' charges, and gives any maximum of the density on a bond between two like atoms of a non-metal or metalloid to those atoms.", "The values leave out spin–orbit coupling.", "The remaining notes are on the crystal's structure and ground state.", "The ground state's two gaps alone don't show whether spin–orbit coupling has inverted the bands.", "With spin–orbit coupling a gap in r²SCAN+rVV10 is usually too narrow, unless the bands are inverted, so it needn't be nearer the real one than the gap without."], "caution": "The crystal's structure or ground state is in some doubt; see the notes after the results.", "structure": {"cell": {"a": 8.024, "c": 9.83}, "sites": [["Cs", "1a", 0, 0, 0], ["Cs", "2d", "1/3", "2/3", 0.3359], ["Sn", "2d", "1/3", "2/3", 0.8261], ["Ge", "1b", 0, 0, 0.5], ["Br", "3e", 0.5, 0, 0], ["Br", "6i", 0.1617, 0.8383, 0.6609]], "relaxed_in": "r²SCAN+rVV10", "starting_structure": "a calculated one from the Alexandria database"}, "values": {"mean_charges_e": {"Cs": 0.88, "Sn": 1.19, "Ge": 0.98, "Br": -0.67}, "mean_basin_volumes_Å3": {"Cs": 42.1, "Sn": 21.6, "Ge": 16.9, "Br": 40.0}}, "ground_state": {"method": "r²SCAN+rVV10", "program": "our DFT code", "energy_above_hull_meV_per_atom": 15, "magnetic_order": "none"}, "notes_on_the_results": {"notes": ["The remaining notes are on the crystal's structure and ground state.", "In r²SCAN+rVV10, a gap as narrow as this crystal's is often half the real one, or less."]}, "run_times": {"this_property": ["Our DFT code, r²SCAN+rVV10 single point with Bader charges (15 atoms, 100 k-points): 15 s on 16 vCPUs (Intel Xeon)."]}}